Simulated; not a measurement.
{"formula": "C10H16N2O3S4", "space_group": "C2/c", "property": "band gap", "method": {"name": "HSE06, without phonons or spin–orbit coupling, but for the values that name the coupling", "program": "dft", "known_error": ""}, "notes": ["HSE06's band edges were sought on its k-mesh, at points where the ground state's bands lie at or near their edges, and where its own levels pointed to a narrower gap. So a place that symmetry doesn't fix is usually taken from those bands, and is only rough.", "Coordinates of k are in the reciprocal axes of the conventional cell."], "structure": {"cell": {"a": 24.985, "b": 3.951, "c": 14.796, "beta": 104.6}, "sites": [["C", "8f", 0.0712, 0.0185, 0], ["C", "8f", 0.1101, 0.1318, 0.0875], ["C", "8f", 0.1251, 0.3799, 0.2364], ["C", "8f", 0.1658, 0.0953, 0.1157], ["C", "8f", 0.2042, 0.0492, 0.5635], ["H", "8f", 0.0181, 0.2194, 0.1769], ["H", "8f", 0.0323, 0.1779, 0.7738], ["H", "8f", 0.0423, 0.1665, 0.5155], ["H", "8f", 0.0467, 0.229, 0.9632], ["H", "8f", 0.0935, 0.0999, 0.4539], ["H", "8f", 0.184, 0.0611, 0.489], ["H", "8f", 0.2175, 0.3047, 0.5874], ["H", "8f", 0.2416, 0.105, 0.073], ["O", "4e", 0, 0.9723, 0.25], ["O", "8f", 0.0344, 0.3741, 0.1365], ["N", "8f", 0.0891, 0.2892, 0.1555], ["S", "8f", 0.1114, 0.4255, 0.8284], ["S", "8f", 0.1898, 0.2517, 0.2289]], "relaxed_in": "r²SCAN+rVV10", "starting_structure": "a measured one from the Crystallography Open Database"}, "values": {"band_gap_eV": 3.79, "gap_type": "direct", "valence_top_at": "near k = (1, 0.42, 0)", "conduction_bottom_at": "near k = (1, 0.42, 0)", "least_direct_gap_eV": 3.79, "band_gap_with_spin_orbit_eV": 3.79}, "ground_state": {"method": "r²SCAN+rVV10", "program": "dft", "energy_above_hull_meV_per_atom": 243, "band_gap_eV": 3.06, "magnetic_order": "none"}, "notes_on_the_results": {"notes": ["Spin–orbit coupling doesn't change the gap in r²SCAN on this structure, and so is taken not to change HSE06's.", "The remaining notes are on the crystal's structure and ground state.", "Its volume ends 9% smaller than in the measured structure from which it began. The calculation leaves out thermal and zero-point expansion."]}, "run_times": {"this_property": ["HSE06 single point with band energies (70 atoms, 10 k-points, bands at 5 k-points): 65 s on 32 vCPUs (Intel Xeon).", "r²SCAN single point, 2 runs (70 atoms): 9 s (60 k-points) and 19 s (20 k-points) on 16 vCPUs.", "r²SCAN single point with band energies, 3 runs (70 atoms, 20 k-points): from 15 s (bands at 11 k-points) to 43 s (bands at 51 k-points) on 16 vCPUs (Intel Xeon), summing to 77 s.", "r²SCAN+SOC single point with band energies (70 atoms, 20 k-points, with a search for the band edges over many further k-points): 1.7 min on 16 vCPUs (Intel Xeon).", "Together these used 90 vCPU-minutes.", "Of these, the runs added for a study of the band edges with spin–orbit coupling (methods run: r²SCAN, r²SCAN+SOC) used 55 vCPU-minutes.", "A calculation may also rest on runs that weren't added for it."]}}